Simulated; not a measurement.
{"formula": "Tl4CaBr6", "space_group": "R-3c", "property": "orbital make-up of the electronic states", "method": {"name": "r²SCAN+rVV10, with Löwdin's projections of the states", "program": "our DFT code", "known_error": "In our tests on 61 crystals, our DFT code and VASP agreed within 0.05 eV on a centre and 1 point on a share nine times in ten, but another choice of orbitals often changes a share by 10 to 60% of itself, and typically moves a centre by 0.1 eV, or by 0.3 for an early metal's d and 0.7 for a metal's p."}, "notes": ["Our DFT code projects the states on free atoms' orbitals, made orthogonal by Löwdin's method, and our own script averages over energy, so counts and shares are approximate.", "A shell's centre is the mean energy of the middle 80% of its filled states, over all its element's atoms, and its marks are the means around their 10% and 90% points. Its count includes its share of the bonds, so a formally empty shell has one too.", "Energies are from the valence-band top, and states are counted down to −17 eV. A shell may have gaps between its marks, so its centre is a mean and needn't be a level. Weight in a distant band can pull a mark far out, and the centre too.", "The shares of the highest filled and the lowest empty state are means over any states that are degenerate with them. Those within 0.3 eV can differ, since a flatter band nearby can outweigh that state.", "The rest of the states lies in shells that aren't named, such as most elements' outer s, or in no orbital, as between the atoms. Most metals' empty p shells aren't projected on, so their neighbours' counts and shares take in part of that weight.", "The empty d shell of Ca is projected on for the shares, and not for the counts.", "The d shell of Ca is wide enough to take in part of the neighbours' states, so its weight in the filled states can be too high.", "These states are calculated without spin–orbit coupling, which would split Br 4p and Tl 6p.", "The remaining notes are on the crystal's structure and ground state.", "Without spin–orbit coupling, the gap in r²SCAN+rVV10 of a halide of Tl or Pb is typically about 10% too narrow.", "With spin–orbit coupling a gap in r²SCAN+rVV10 is usually too narrow, so it needn't be nearer the real one than the gap without."], "values": {"filled_shells": {"Tl 6s": {"electrons_per_atom": 2.0, "centre_eV": -3.62, "lower_mark_eV": -4.8, "upper_mark_eV": -0.6}, "Tl 6p": {"electrons_per_atom": 0.8, "centre_eV": null, "lower_mark_eV": null, "upper_mark_eV": -1.3}, "Br 4p": {"electrons_per_atom": 5.5, "centre_eV": -1.68, "lower_mark_eV": -3.3, "upper_mark_eV": -0.7}}, "shares_within_0.3_eV_of_the_valence_band_top_percent": {"Br 4p": 69, "Tl 6s": 28, "Tl 6p": 2, "the rest": 1}, "shares_within_0.3_eV_of_the_conduction_band_bottom_percent": {"Tl 6p": 79, "Br 4p": 5, "Ca 3d": 4, "Tl 6s": 1, "the rest": 12}, "shares_of_the_highest_filled_state_percent": {"Br 4p": 69, "Tl 6s": 30, "Ca 3d": 1, "the rest": 1}, "shares_of_the_lowest_empty_state_percent": {"Tl 6p": 77, "Ca 3d": 5, "Br 4p": 4, "the rest": 13}}, "structure": {"cell": {"a": 12.717, "c": 15.834}, "sites": [["Tl", "6a", 0, 0, 0.25], ["Tl", "18e", 0.3805, 0, 0.25], ["Ca", "6b", 0, 0, 0], ["Br", "36f", 0.0341, 0.1989, 0.3949]], "relaxed_in": "r²SCAN+rVV10", "starting_structure": "a calculated one from the Alexandria database"}, "ground_state": {"method": "r²SCAN+rVV10", "program": "our DFT code", "energy_above_hull_meV_per_atom": 22, "magnetic_order": "none"}, "notes_on_the_results": {"notes": ["Part of Tl 6p lies far down, among the s bands, which pull its lower mark down to −14.0 eV, and can pull its centre too, which comes out at −3.99 eV, so neither is given as a value."]}, "run_times": {"this_property": ["Our DFT code, r²SCAN+rVV10 single point with density of states, 2 runs (22 atoms, 3×3×3 k-mesh, 6×6×6 k-mesh for the density of states): 31 to 46 s each on 16 vCPUs (Intel Xeon).", "Of these, the runs added for the analysis of the shells (methods run: r²SCAN+rVV10) used 8.3 vCPU-minutes.", "Of these, the runs added for the analysis of the band edges (methods run: r²SCAN+rVV10) used 12 vCPU-minutes.", "A calculation may also rest on runs that weren't added for it."]}}